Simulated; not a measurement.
{"formula": "SrMoF6", "space_group": "P-1", "property": "effective masses", "method": {"name": "r²SCAN+U without spin–orbit coupling or phonons, as the bare bands' conductivity masses, averaged over each edge's carriers at 300 K", "program": "The DFT code and BoltzTraP2 26.3.1"}, "notes": ["A carrier's mass is the harmonic mean over directions.", "The distance to the next band is the least at one k-point, among the states within 0.1 eV of the edge.", "The moments are held in their order, which a real crystal may have lost at 300 K. Another order, even of nearly the same energy, can halve or double a heavy mass.", "Values are capped at 50 mₑ. A heavier mass is only rough, and the interpolation's noise can make it far too light.", "These masses can depend strongly on the U, and with the same U two codes differed by a quarter in one of our tests. Real carriers in such a crystal may hop as small polarons, which are left out.", "The remaining notes are on the crystal's structure and ground state.", "The gap in r²SCAN+U may be too narrow, but a U on Mo or W can also open a gap in a crystal that is really a metal.", "r²SCAN+U can choose the wrong magnetic order, or give one to a crystal that really has none.", "With a U, an order of the d orbitals can distort a crystal far more than it really does."], "caution": "Some of these results are doubtful; see the notes after them.", "structure": {"cell": {"a": 4.583, "b": 4.828, "c": 4.863, "alpha": 96.38, "beta": 97, "gamma": 97.85}, "sites": [["Sr", "1a", 0, 0, 0], ["Mo", "1h", 0.5, 0.5, 0.5], ["F", "2i", 0.1519, 0.5666, 0.2608], ["F", "2i", 0.2615, 0.1578, 0.5692], ["F", "2i", 0.4443, 0.7484, 0.8455]], "relaxed_in": "r²SCAN+U (U = 2.7 eV on Mo)", "starting_structure": "a guess, made by putting other elements into another crystal's structure, and relaxing or resizing it with learned potentials"}, "values": {"electron_mass_mₑ": 40, "electron_masses_by_direction_mₑ": {"at 10° from [110]": 21, "at 18° from [1−11]": 38, "at 5° from [1−1−1]": "over 50"}, "electron_density_of_states_mass_mₑ": 18, "effective_density_of_conduction_states_at_300_K_per_cm3": 2e+21, "distance_to_the_next_conduction_band_of_its_spin_eV": 1.07, "hole_mass_mₑ": "over 50", "hole_masses_by_direction_mₑ": {"at 2° from [101]": 35, "at 23° from [110]": "over 50", "at 7° from [1−1−1]": "over 50"}, "hole_density_of_states_mass_mₑ": 34, "effective_density_of_valence_states_at_300_K_per_cm3": 5e+21, "distance_to_the_next_valence_band_of_its_spin_eV": 0.0}, "ground_state": {"method": "r²SCAN+U", "program": "dft", "energy_above_hull_meV_per_atom": 0, "magnetic_order": "antiferromagnetic"}, "notes_on_the_results": {"notes": ["Electrons: 21.4 mₑ at 10° from [110], 38.3 at 18° from [1−11] and 770 at 5° from [1−1−1], with a harmonic mean of 40.4. Their density-of-states mass, with all bands and valleys, is 18.3 mₑ. At the edge's own wavevector, the next band of its spin lies 1.10 eV higher. Among the states within 0.1 eV of the edge, that vertical distance falls to about 1.07 eV.", "Holes: 35.0 mₑ at 2° from [101], 69 at 23° from [110] and 110 at 7° from [1−1−1], with a harmonic mean of 58. Their density-of-states mass, with all bands and valleys, is 34.2 mₑ. At the edge's own wavevector, the next band of its spin lies 0.03 eV lower. Among the states within 0.1 eV of the edge, that vertical distance falls to zero.", "The magnetic cell is twice as large as the crystal's primitive cell. That folds the bands, so the next band can be the same one, brought from another wavevector.", "The remaining notes are on the crystal's structure and ground state.", "The crystal's relaxation began in space group R-3m with 8 atoms in the primitive cell, and didn't keep that symmetry."], "on_the_method": {"known_error": "We have no test on magnets or on bands as narrow as its electrons' and holes', whose masses depend strongly on the functional and the U, and whose real carriers often hop as small polarons."}}, "run_times": {"this_property": ["r²SCAN+U single point with band energies, 4 runs (16 atoms, 192 k-points, spin-polarised): from 28 s (bands at 36 k-points) to 59 s (bands at 127 k-points) on 16 vCPUs (Intel Xeon), summing to 2.9 min.", "BoltzTraP2, band interpolation and Boltzmann transport (16 atoms, 6 bands, 127 irreducible k-points): 5 s on 4 vCPUs (AMD EPYC).", "Together these used 47 vCPU-minutes."]}}